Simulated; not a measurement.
{"property": "adsorption energy", "adsorbate": "Mo(CO)6", "adsorbate_name": "hexacarbonylmolybdenum", "adsorbate_formula": "C6MoO6", "surface": "bare Cu₂O(111)", "series": ["Adsorption of compounds of Mo on bare Cu₂O(111), changing the ligands", "Adsorption of Mo(CO)6 on bare oxides, changing the oxide"], "definition": "The energy of the slab with one adsorbate, less those of the relaxed clean slab and the free adsorbate, so that a negative one means binding. It has no zero-point, thermal or spin–orbit term.", "method": "Plane-wave PAW DFT, with a dipole correction and Gaussian smearing of 0.01 eV, extrapolated to none. r²SCAN+rVV10 relaxed the slabs at a cutoff of 570 eV with the Γ point. rev-vdW-DF2, RPBE-D3, HSE06-D3 and ωB97M-V are self-consistent single points on those structures, at 510 eV (570 for ωB97M-V). D3 is the dftd3 library's, with zero damping for RPBE and Becke–Johnson damping for HSE06. The free adsorbate is in a box, at Γ, relaxed from a conformer that the learned potential OrbMol chose. The DFT code's cutoffs are the middle of a smooth edge, and its single points have its search for lower electronic states. The slab's runs have no spin, and that with the adsorbate was tested for a magnetic state.", "slab": "The slab was cut from the bulk crystal, with 4 trilayers, of which the lowest 2 are held. Its back is bare and relaxed. Its cell has 32 O and 64 Cu, and one adsorbate on one side, which is 0.81 per nm².", "search": "The learned potential PET-MAD with D3 and another learned potential proposed poses from 240 starts and 64 further moves. DFT took a few steps in 10 trials, and went on to relax 3. The search was for the whole molecule, and didn't look for its reactions, whose products may lie much lower. Starts were put in contact, so a barrier may lie between the gas and a structure here.", "known_errors": "Against 25 measured energies of small molecules on bare MgO, TiO₂ and ZnO, r²SCAN+rVV10 passed our check. It missed them by 0.12 eV on average (20% of their mean), always binding too strongly, and changes between like cases by 0.08 eV (23%). The other methods' errors in the energies were 9% in rev-vdW-DF2, 17% in RPBE-D3, 24% in HSE06-D3 and 19% in ωB97M-V. None of those adsorbates had Mo, so this case counts as unchecked. In 76 adsorptions of molecules on silicon and, less often, its oxide and nitride, mostly weak ones, the mean differences from our values corrected to CCSD(T) were 8% (0.05 eV) for r²SCAN+rVV10, 10% for rev-vdW-DF2, 12% for ωB97M-V, 15% for RPBE-D3 and 17% for HSE06-D3. In 70 random cases, two searches that were at least as thorough as this one differed by over 0.05 eV in five (by up to 1.2 eV, or about 50%), and in a sixth only one of them found a minimum with the molecule whole. So a lower structure is missed in a few per cent or more. In 25 cases, 1.3 to 2 times the area moved the energy by 0.02 eV on average (1%), and 0.19 at most. In 27 cases on nine crystalline faces, a slab half as thick again moved it by 0.01 eV on average (1%) and 0.08 at most, but on rutile TiO₂(110) the thickness moved it by up to 0.3 eV (12%).", "notes": ["This is the stoichiometric face, whose singly bonded Cu have sunk sideways, 1.6 Å from their sites, and move easily. A face without them may be more stable, and wasn't tried.", "Relaxed again without the adsorbate, the slab ended 0.12 eV below its first form in r²SCAN+rVV10, and the energies count from that lower one. The search was then made again on the lowered slab, and its counts are of that second one."], "doubts": ["Some of these results are doubtful; see the notes after them."], "adsorption_energy_eV": {"r²SCAN+rVV10": -1.41, "rev-vdW-DF2": -0.84, "RPBE-D3": -0.85, "HSE06-D3": -1.22, "ωB97M-V": -0.72}, "agreement": "The 5 functionals agree on the sign. They span 0.69 eV, or 49% of r²SCAN+rVV10's value.", "in_r²SCAN+rVV10": {"geometry": {"about": "A bond here is a distance within 0.4 Å of the sum of two covalent radii, or 0.3 Å with H.", "binding": "1 of its C is bonded to 2 Cu and 1 O of the surface; 1 of its C is bonded to 1 Cu of the surface; its Mo is bonded to 2 Cu of the surface; 1 of its O is bonded to 2 Cu of the surface. Within the slab 1 Cu–O bond opened.", "bonds_to_the_surface": {"adsorbate C (which had bonds to 1 Mo and 1 O) to surface O (which had bonds to 3 Cu)": {"ang": [1.32], "bond_index_ICOBI": [1.21]}, "adsorbate C (which had bonds to 1 Mo and 1 O) to surface Cu (which had bonds to 1 O)": {"ang": [1.98], "bond_index_ICOBI": [0.37]}, "adsorbate Mo (which had bonds to 6 C) to surface Cu (which had bonds to 2 O)": {"ang": [2.77, 2.91], "bond_index_ICOBI": [0.11, 0.09]}, "adsorbate C (which had bonds to 1 Mo and 1 O) to surface Cu (which had bonds to 2 O)": {"ang": [2.0, 2.34], "bond_index_ICOBI": [0.3, 0.12]}, "adsorbate O (which had bonds to 1 C) to surface Cu (which had bonds to 1 O)": {"ang": [2.02], "bond_index_ICOBI": [0.17]}, "adsorbate O (which had bonds to 1 C) to surface Cu (which had bonds to 2 O)": {"ang": [2.34], "bond_index_ICOBI": [0.07]}}, "height_of_its_lowest_O_over_the_outermost_O_ang": 0.25, "its_most_changed_bonds_free_and_adsorbed_ang": {"Mo–C": [[2.054, 2.432], [2.054, 1.996], [2.054, 2.089], [2.054, 2.039]], "C–O": [[1.141, 1.265], [1.141, 1.162], [1.141, 1.144], [1.141, 1.143]]}, "largest_move_in_the_slab_but_for_H_ang": {"O": 1.14}, "shortest_distance_to_its_periodic_images_ang": 5.78}, "parts_of_the_energy_eV": {"straining_the_slab": 2.87, "straining_the_adsorbate": 2.35, "between_its_periodic_images_without_the_slab": 0.0, "joining_the_two_in_those_shapes": -6.63}, "rVV10's_term_within_the_whole_eV": -0.77, "bader_charges_e": {"net_on_the_adsorbate's_atoms": 0.1, "at_its_closest_bonds_before_and_after": {"surface O (which had bonds to 3 Cu)": [-1.07, -1.2], "surface Cu (which had bonds to 1 O)": [0.33, 0.46], "adsorbate Mo (which had bonds to 6 C)": [1.45, 1.4], "adsorbate C (which had bonds to 1 Mo and 1 O)": [0.93, 1.22]}}, "dipole_of_the_free_adsorbate_debye": 0.0, "shift_of_the_vacuum_level_on_adsorption_eV": 0.07, "other_relaxed_structures": [{"binding": "Its Mo is bonded to 1 Cu of the surface; 1 of its C is bonded to 1 Cu and 1 O of the surface; 1 of its C is bonded to 1 Cu of the surface; 1 of its O is bonded to 1 Cu of the surface. Within the slab 1 Cu–O bond opened.", "closest_bonds": ["adsorbate Mo (which had bonds to 6 C) to surface Cu (which had bonds to 2 O), 2.63 Å", "adsorbate C (which had bonds to 1 Mo and 1 O) to surface Cu (which had bonds to 2 O), 1.91 Å"], "energy_from_the_same_zero_eV": -1.35}, {"binding": "1 of its C is bonded to 1 Cu of the surface.", "closest_bonds": ["adsorbate C (which had bonds to 1 Mo and 1 O) to surface Cu (which had bonds to 1 O), 1.92 Å"], "energy_from_the_same_zero_eV": -0.99}], "structure": {"about": "In Å, from the slab's nearest atom, with z along the outward normal.", "cell_ang": [[11.965, 0.0, 0.0], [-5.982, 10.362, 0.0], [0.0, 0.0, 30.0]], "adsorbate": ["Mo 2.59 0.46 1.72", "C 1.23 -0.57 2.83", "O 0.48 -1.11 3.50", "C 1.04 -0.75 0.29", "O 1.00 -2.01 0.25", "C 3.86 -1.16 1.80", "O 4.54 -2.06 1.95", "C 1.25 2.02 1.78", "O 0.49 2.86 1.92", "C 3.26 0.96 3.54", "O 3.65 1.24 4.57", "C 4.11 1.86 1.38", "O 4.89 2.68 1.63"], "nearest_atoms_of_the_slab": ["O 0.00 0.00 0.00", "Cu 3.90 1.42 -0.54", "Cu 2.77 -0.82 -0.73", "Cu -0.19 -3.03 -1.03", "Cu 1.48 1.25 -0.85", "Cu -1.48 -0.86 -0.66", "Cu 6.73 2.21 -0.66", "Cu -0.47 4.05 -0.68", "O 1.10 -3.42 -2.47", "O 6.51 0.55 -0.03", "O 4.20 -2.02 -1.15", "Cu 5.45 -0.70 -0.83", "O 1.03 3.09 -1.13", "Cu 5.18 4.81 -0.73", "Cu 4.28 -3.83 -0.78", "O 3.64 5.31 0.05", "Cu 1.23 -1.74 -3.19", "Cu 2.36 4.27 -0.67", "O 6.77 3.98 -1.16", "O -1.90 4.90 -0.03", "O 4.13 1.83 -2.39"]}}, "orbital_levels_from_the_vacuum_eV": {"about": "A thin slab's edges differ from a thick crystal's, and may be those of either face. An empty level within 1.2 eV of the vacuum is left out.", "r²SCAN+rVV10": {"free_adsorbate": {"highest_filled": -6.56, "lowest_empty": -2.65}, "clean_slab_on_the_mesh": {"highest_filled": -5.03, "lowest_empty": -4.17}, "with_the_adsorbate_on_the_mesh": {"highest_filled": -5.06, "lowest_empty": -4.18, "shares_of_those_on_the_adsorbate": [0.01, 0.07]}}, "HSE06": {"free_adsorbate": {"highest_filled": -6.91, "lowest_empty": -2.27}, "clean_slab_on_the_mesh": {"highest_filled": -5.62, "lowest_empty": -3.61}, "with_the_adsorbate_on_the_mesh": {"highest_filled": -5.61, "lowest_empty": -3.71, "shares_of_those_on_the_adsorbate": [0.01, 0.26]}}}, "notes_on_the_results": {"doubts": ["It counts as whole, but has 1 Mo–C bond stretched by over 18%, and so has gone part of the way to a reaction."]}, "runs_below": "They are those on the slab with its adsorbate, and any that ran out of memory. The references' had like inputs, and are left out with their warnings. The first steps were stopped after six on purpose, which the DFT code can call a failure.", "run_times": ["relaxations with a learned potential, and not DFT, 2 runs (109 atoms): 40 to 51 s each on one shared H100.", "search for poses with the learned potential PET-MAD-S 1.6.0 and D3, 2 runs (109 atoms): 1,366 to 2,273 s each on 16 vCPUs (AMD EPYC).", "r²SCAN+rVV10 first steps from several poses in the DFT code, 6 runs (109 atoms): 187 to 1,137 s each on 8 vCPUs (AMD EPYC, Intel Xeon).", "r²SCAN+rVV10 relaxation, 7 runs (109 atoms): 109 to 1,128 s each on 8 vCPUs (AMD EPYC, Intel Xeon).", "r²SCAN+rVV10 single point, 6 runs (109 atoms): 205 to 1,808 s each on 8 vCPUs (AMD EPYC, Intel Xeon).", "rev-vdW-DF2 and RPBE single points (109 atoms): 59 s on 8 vCPUs (AMD EPYC).", "HSE06 single point (109 atoms): 995 s on 8 vCPUs (Intel Xeon).", "run in the DFT code that needed more memory: 2,357 s on 8 vCPUs (Intel Xeon).", "ωB97M-V single point (109 atoms): 1,221 s on 16 vCPUs (AMD EPYC)."]}